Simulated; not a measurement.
{"formula": "Ni3Cu", "space_group": "Cmmm", "property": "relaxed structure and formation energy", "method": {"name": "r²SCAN", "program": "dft", "known_error": "On magnetic metals in our tests, it missed measured formation enthalpies by 0.08 eV per atom and volumes by 2% on average. Its competing phases and elements may have used any of our builds. Put on one zero, their energies agreed within 0.13 meV per atom in nine of ten, but about one magnetic run in fifty ended in another state."}, "notes": ["The hull is built from a list of measured and predicted phases of these elements, in the same method. Most of those were relaxed by a learned potential and then loosely by DFT, which in a few left the potential's cell as it was.", "In our tests the cohesive energies of 22 transition metals missed by 0.4 eV per atom on average, and a compound carries its elements' errors in proportion.", "The states at the Fermi level are averaged over about 0.1 eV.", "A label such as Ni1 counts that element's sites, in the structure's order.", "The formation energy is relative to ferromagnetic fcc Ni and fcc Cu.", "r²SCAN can give a metal moments that are too large, or that the real one lacks, and can choose the wrong order."], "caution": "Some of these results are doubtful; see the notes after them.", "structure": {"cell": {"a": 2.531, "b": 4.129, "c": 8.272}, "sites": [["Ni", "2a", 0, 0, 0], ["Ni", "4l", 0, 0.5, 0.2464], ["Cu", "2d", 0, 0, 0.5]], "relaxed_in": "r²SCAN", "before_relaxation": {"source": "a calculated one from the Materials Project", "space_group": "Cmmm", "cell": {"a": 2.79, "b": 3.974, "c": 7.935}, "sites": [["Ni", "2a", 0, 0, 0], ["Ni", "4l", 0, 0.5, 0.2453], ["Cu", "2d", 0, 0, 0.5]]}}, "values": {"formation_energy_eV_per_atom": 0.097, "energy_above_hull_meV_per_atom": 97, "cohesive_energy_eV_per_atom": 4.37, "band_gap_eV": 0.0, "states_at_fermi_level_per_eV_per_atom": 0.97, "unenhanced_sommerfeld_coefficient_mJ_per_K2_per_mol_of_atoms": 2.28, "density_g_per_cm3": 9.21, "volume_Å3_per_atom": 10.81, "magnetic_order": "ferromagnetic", "kind_of_order_is_decided_in_this_method": false, "net_moment_μB_per_formula_unit": 1.91, "dimensions_of_bonding": 3, "is_polar": false, "nearest_neighbours_Å": {"Ni–Ni": 2.4, "Cu–Cu": 2.42}, "neighbours": {"Ni1": "10 Ni (4 at 2.40, 4 at 2.42 and 2 at 2.53 Å)", "Ni2": "8 Ni (2 at 2.40, 4 at 2.42 and 2 at 2.53 Å) and 2 Cu at 2.45 Å", "Cu": "6 Cu (4 at 2.42 and 2 at 2.53 Å) and 4 Ni at 2.45 Å"}, "lowest_mixture_of_other_formulas": [{"formula": "Ni", "share_of_atoms": 0.75}, {"formula": "Cu", "share_of_atoms": 0.25}], "energy_above_that_mixture_meV_per_atom": 97}, "notes_on_the_results": {"notes": ["DFT reaches this structure both by itself and after a learned potential has taken the relaxation's first steps. No distortion of lower symmetry was looked for, except any that an order of spins or orbitals brings, so the crystal may be unstable against one.", "Another structure of this formula, one from Alexandria in space group R-3m, lies 71 meV per atom below the crystal. That structure has a formation energy of 0.026 eV per atom and 10.7 Å³ per atom, and is listed with 4 atoms in its primitive cell. On its own mesh of k-points, that structure's gap is zero in r²SCAN.", "The magnetic order is undecided, since the lowest states are too close to rank with confidence."]}, "run_times": {"relaxation_and_ground_state": ["The learned potential PET-OMat, first guess at the structure, which DFT may not use (4 atoms): 9 s on 4 vCPUs (AMD EPYC).", "r²SCAN single point, 15 runs: from 7 s (4 atoms, 1,024 k-points, light settings) to 32 s (8 atoms, 512 k-points, spin-polarised, light settings) on 4 vCPUs (AMD EPYC), summing to 4.8 min.", "r²SCAN single point, 3 runs (spin-polarised): from 21 s (16 atoms, 256 k-points, light settings) to 43 s (8 atoms, 2,400 k-points) on 16 vCPUs (AMD EPYC), summing to 89 s.", "r²SCAN relaxation, 4 runs (spin-polarised): from 10 s (4 atoms, 810 k-points, 6 steps) to 51 s (8 atoms, 2,400 k-points, 5 steps) on 16 vCPUs (AMD EPYC), summing to 2.0 min.", "r²SCAN relaxation, 2 runs (4 atoms, 384 k-points, spin-polarised): 9 s (2 steps) and 17 s (6 steps) on 4 vCPUs (AMD EPYC).", "r²SCAN single point, 2 runs (8 atoms, 512 k-points, spin-polarised, light settings): 45 s to 1.9 min each on 4 vCPUs (AMD EPYC).", "r²SCAN single point, 4 runs (8 atoms, spin-polarised): from 37 s to 3.4 min (both of those: 512 k-points, light settings) on 16 vCPUs (AMD EPYC), summing to 5.4 min.", "r²SCAN relaxation, 2 runs (8 atoms, spin-polarised): 2.1 min (1,000 k-points, 4 steps) and 2.4 min (480 k-points, 9 steps) on 16 vCPUs (AMD EPYC).", "r²SCAN single point with band energies (4 atoms, 4,800 k-points, bands at 764 k-points, spin-polarised): 26 s on 16 vCPUs (AMD EPYC).", "Together these used 4.2 vCPU-hours."]}}